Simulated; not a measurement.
{"formula": "NaAc2US6", "space_group": "R3", "property": "magnetic ground state among collinear orders", "method": {"name": "r²SCAN+rVV10", "program": "dft", "known_error": "On compounds of Ce, Yb and the actinides in our tests, it told rightly whether a magnet has a net moment or is an antiferromagnet in 29 of 41, and gave moments to 30 of 43 that have no magnetic order."}, "notes": ["The moments are spins alone, and a site's is that within a sphere whose radius is about 0.4 of its atom's shortest bond.", "A label such as S1 counts that element's sites, in the structure's order.", "The values with spin–orbit coupling rest on a further run, with no atom moved and the spins started along c. All the others leave it out. A small change in an actinide's spin doesn't show that the coupling matters little.", "A partly filled 5f shell has several states in r²SCAN, and a calculation can end in one that is up to 0.1 eV per atom above the lowest, with another gap and another ranking of the magnetic orders.", "The moments on uranium are the spins alone, without the orbital moment, which opposes the spin and is usually as large or larger. The real moments on uranium, and their order, may be quite different, or they may vanish.", "r²SCAN puts the filled 5f levels of uranium too high and the empty ones too low, so the real gap may be much wider than r²SCAN's.", "With spin–orbit coupling a gap in r²SCAN+rVV10 is usually too narrow, so it needn't be nearer the real one than the gap without."], "caution": "Some of these results are doubtful; see the notes after them.", "values": {"magnetic_order": "antiferromagnetic", "kind_of_order_is_decided_in_this_method": true, "net_moment_μB_per_formula_unit": 0.0, "site_moments_μB": {"U": [1.17, -1.17], "S1": [0.04, -0.04], "S2": [0.04, -0.04]}, "with_spin_orbit": {"sizes_of_spin_moments_μB": {"U": 1.06}}, "without_it_on_the_same_k_points": {"sizes_of_spin_moments_μB": {"U": 1.17}}, "list_of_orders": [{"order": "the ground state's order (spins opposed in all of the U–U pairs at 7.24 Å and none at 7.27 Å)", "energy_meV_per_magnetic_atom": -0.9}, {"order": "spins opposed in 2/3 of the U–U pairs at 7.24 Å and 2/3 at 7.27 Å", "energy_meV_per_magnetic_atom": -0.8}, {"order": "spins opposed in 1/3 of the U–U pairs at 7.24 Å and 2/3 at 7.27 Å", "energy_meV_per_magnetic_atom": -0.5}, {"order": "parallel spins", "energy_meV_per_magnetic_atom": 0}]}, "structure": {"cell": {"a": 7.271, "c": 17.701}, "sites": [["Na", "3a", 0, 0, 0], ["Ac", "3a", 0, 0, 0.221], ["Ac", "3a", 0, 0, 0.7297], ["U", "3a", 0, 0, 0.5079], ["S", "9b", 0.0393, 0.7397, 0.5986], ["S", "9b", 0.0637, 0.33, 0.0993]], "relaxed_in": "r²SCAN+rVV10", "starting_structure": "a calculated one from the Alexandria database"}, "ground_state": {"method": "r²SCAN+rVV10", "program": "dft", "energy_above_hull_meV_per_atom": 90}, "notes_on_the_results": {"notes": ["By their coarse meshes of k-points, the list's energies can be several meV off.", "Spins are opposed in all of the U–U pairs at 7.24 Å and in none at 7.27 Å. The spins form alternating (001) layers, 5.9 Å apart. With its spins parallel, the net moment is 1.00 μB per formula unit, which counts the spin outside the spheres too. The spins lie 7.2 Å or more apart and hardly couple, so they would be paramagnetic at all but the lowest temperatures.", "This is the lowest state found from five collinear starts. The list's distances and energies, per U, are from rougher runs with fewer k-points, on the structure relaxed from parallel spins. With the full k-points, and relaxed only where that promised a gain, this state lies 0.9 meV per U below parallel spins. Relaxing this order promised next to no gain, so its structure is the one to which the parallel start relaxed. The list leaves out the state without moments, which lies at +640."]}}